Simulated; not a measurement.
{"formula": "Nb2PTe2", "space_group": "R-3m", "property": "electric field gradients and quadrupole couplings", "method": {"name": "r²SCAN+rVV10", "program": "dft", "known_error": "In our tests on 74 crystals, 83 quadrupole couplings of various elements lay typically 10% from the measured ones, and within 25% four times in five, though small ones can be far off."}, "notes": ["The gradients are for atoms at rest. Vzz is the tensor's principal value of largest size. A coupling is the size of eQVzz/h, for the isotope's tabulated quadrupole moment Q (Stone, IAEA, INDC(NDS)-0833, 2021).", "Spin–orbit coupling is left out, which can move the gradients at and beside Te. In our tests it moved some heavy elements' by next to nothing, and Bi's in Bi₂Se₃ by over half."], "caution": "Some of these results are doubtful; see the notes after them.", "structure": {"cell": {"a": 3.677, "c": 29.675}, "sites": [["Nb", "6c", 0, 0, 0.3754], ["P", "3a", 0, 0, 0], ["Te", "6c", 0, 0, 0.2262]], "relaxed_in": "r²SCAN+rVV10", "starting_structure": "a calculated one from the Alexandria database"}, "values": {"sites": {"Nb": {"Vzz_1e21_V_per_m2": -2.05, "asymmetry": 0.0, "Vzz_axis": "along c", "isotope": "93Nb", "quadrupole_coupling_size_MHz": 15.8, "highest_NQR_line_MHz": 2.64}, "P": {"Vzz_1e21_V_per_m2": 0.95, "asymmetry": 0.0}, "Te": {"Vzz_1e21_V_per_m2": -15.9, "asymmetry": 0.0}}}, "ground_state": {"method": "r²SCAN+rVV10", "program": "dft", "energy_above_hull_meV_per_atom": 42, "magnetic_order": "none"}, "notes_on_the_results": {"notes": ["By Löwdin's projections, Nb's d orbitals hold 4.38 electrons, and dxy + dx²−y² − (dxz + dyz)/2 − dz² is +0.04, with z along the axis of Vzz. These counts move charge from anions to cations, so they compare only between sites with like neighbours, and to about 0.03 electron. A positive imbalance makes Vzz more positive, but uneven p orbitals, which aren't counted, often outweigh it.", "At P and Te, a coarser mesh of k-points may change the gradient by up to a quarter, or by 0.04 × 10²¹ V/m² where it is small."]}, "run_times": {"this_property": ["r²SCAN+rVV10 single point with electric field gradients, 2 runs (5 atoms): 7 s (2,000 k-points) and 12 s (4,624 k-points) on 16 vCPUs (AMD EPYC).", "r²SCAN+rVV10 single point (5 atoms, 784 k-points): 13 s on 4 vCPUs (AMD EPYC).", "Together these used 5.9 vCPU-minutes."]}}